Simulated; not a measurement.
{"formula": "LaCu2Sn", "space_group": "Pmmn", "property": "electric field gradients and quadrupole couplings", "method": {"name": "r²SCAN", "program": "dft", "known_error": "In our tests on 74 crystals, 83 quadrupole couplings of various elements lay typically 10% from the measured ones, and within 25% four times in five, though small ones can be far off."}, "notes": ["The gradients are for atoms at rest. Vzz is the tensor's principal value of largest size. A coupling is the size of eQVzz/h, for the isotope's tabulated quadrupole moment Q (Stone, IAEA, INDC(NDS)-0833, 2021).", "Spin–orbit coupling is left out, which can move the gradients at and beside Sn. In our tests it moved some heavy elements' by next to nothing, and Bi's in Bi₂Se₃ by over half."], "caution": "Some of these results are doubtful; see the notes after them.", "values": {"sites": {"La": {"Vzz_1e21_V_per_m2": 1.92, "asymmetry": 0.76, "isotope": "139La", "quadrupole_coupling_size_MHz": 9.58, "highest_NQR_line_MHz": 1.93}, "Cu": {"Vzz_1e21_V_per_m2": 5.29, "asymmetry": 0.18, "Vzz_axis": "at 73° to its shortest bond (to Cu)", "isotope": "63Cu", "quadrupole_coupling_size_MHz": 28.2, "highest_NQR_line_MHz": 14.2}, "Sn": {"Vzz_1e21_V_per_m2": 2.53, "asymmetry": 0.34}}}, "structure": {"origin_choice": 2, "cell": {"a": 4.406, "b": 6.764, "c": 5.639}, "sites": [["La", "2a", 0.25, 0.25, 0.146], ["Cu", "4e", 0.25, 0.0353, 0.6244], ["Sn", "2b", 0.25, 0.75, 0.2996]], "relaxed_in": "r²SCAN", "starting_structure": "a calculated one from the Alexandria database"}, "ground_state": {"method": "r²SCAN", "program": "dft", "energy_above_hull_meV_per_atom": 91, "magnetic_order": "none"}, "notes_on_the_results": {"notes": ["By Löwdin's projections, Cu's d orbitals hold 9.75 electrons, and dxy + dx²−y² − (dxz + dyz)/2 − dz² is −0.01, with z along the axis of Vzz. These counts move charge from anions to cations, so they compare only between sites with like neighbours, and to about 0.03 electron. A positive imbalance makes Vzz more positive, but uneven p orbitals, which aren't counted, often outweigh it.", "At La and Sn, a coarser mesh of k-points may change the gradient by up to a quarter, or by 0.04 × 10²¹ V/m² where it is small."]}, "run_times": {"this_property": ["r²SCAN single point with electric field gradients, 2 runs (8 atoms): 17 s (1,120 k-points) and 24 s (2,340 k-points) on 16 vCPUs (AMD EPYC).", "r²SCAN single point (8 atoms, 540 k-points): 33 s on 4 vCPUs (AMD EPYC).", "Together these used 13 vCPU-minutes."]}}